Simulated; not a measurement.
{"title": "Selective deposition: binding and first reactions of aniline on amorphous HfO₂ with 6.7 OH per nm²", "notation": "A star marks what is bound to the surface.", "series": [{"series": "Selective deposition: aniline on each surface", "what_changes": "the surface"}, {"series": "Selective deposition: each inhibitor on amorphous HfO₂ with 6.7 OH per nm²", "what_changes": "the inhibitor"}], "method": {"slab": "The slab was cut from a glass that the learned potential PET-MAD-S 1.6 quenched from the melt, and that r²SCAN+rVV10 relaxed to zero stress. Its lower part is held, and carries three split water molecules. That potential placed the water, and annealed the slab, and r²SCAN+rVV10 then chose among several forms. For this record DFT relaxed all but the 49 held atoms of the slab's 105 (Hf₂₈H₁₄O₆₃), in a periodic cell of 11.05 by 10.82 Å at 92° (1.19 nm²) that is 32.5 Å high.", "dft": "Plane-wave PAW DFT, with a cutoff of 540 eV (around which the plane waves fade out), the Γ point alone, Gaussian smearing of 0.01 eV and a dipole correction. Each gas is one molecule in a box, at the same cutoff. Structures were converged on r²SCAN+rVV10's own forces, to 0.03 eV/Å unless a doubt says otherwise, by our optimiser, in which a learned potential only chooses the next point. Each energy is then a single point with a search for lower electronic states, magnetic ones included. The values in HSE06-D3(BJ), optB88-vdW, rev-vdW-DF2 and ωB97M-V are such single points on r²SCAN+rVV10's structures, and not those methods' own minima or saddles.", "search_for_poses": "Poses of the whole molecule were proposed by the learned potential PET-MAD-S 1.6.0 and another learned potential, from 240 starts and by brief heating. DFT relaxed 6 of the lowest. The bound state is the lowest that stayed whole, of those and of the reactions' own starts, and a lower one may exist.", "search_for_reactions": "The sorts of reaction were chosen by rule, from the molecule's groups and the face's sites. Each was searched with the potential PET-MAD (PET-MAD-S 1.6, learned from r²SCAN without spin), with D3(BJ) added, from many docked starts at a few sites of each kind and from the lowest poses, by climbing from half-made bonds and by driving them. A second search with a learned potential proposed further paths. DFT followed the likeliest paths of the likeliest sorts, going by their tops and by how firmly their products are held. A product is its own path's, and a lower one may lie at another site. A saddle has a negative curvature in DFT, and was followed down on both sides. No barrier was searched for between the gas, the bound state and a path's own start. A lower path, or another reaction altogether, may exist.", "warnings": "The optimiser's points go through the program's interface for dynamics, which can warn of a trajectory's energy whenever the search jumps to an unrelated structure. A real change of electronic state at a given structure shows against its single point, and is then listed as a doubt.", "states": "All of these are r²SCAN+rVV10's, unless a key names another method. An atom's number is its place in the cell, and a bonded neighbour is any atom within about 1.3 times the sum of the covalent radii, which at a saddle can be a mere contact. Energies count from the surface before the step, with any arriving gas far away. An imaginary wavenumber is from DFT's curvature along a direction that the optimiser's model gave, so its size is a lower limit. A slab's gap and edges are those of the whole thin slab at its k-points, surface states and underside included, so they aren't the material's own. Where a molecule has no bound empty level, its LUMO is a state of its box. The dipole is the whole cell's, and is positive where its positive end is on top. Lists of vibrations hold the other atoms still, and so can give a smaller imaginary one. Positions are those of the molecule and the atoms that hold it, with the vacuum along +z."}, "known_errors": ["This method's transition states missed our check against measurements: r²SCAN+rVV10 put 18 of 19, mostly of small molecules on silicon and metals, lower against the gas than experiments do, and was off by 0.38 eV on average (76% of their mean size, or 3.7 decades in a rate at 250 °C), and rev-vdW-DF2 by 0.30 eV (59%). A second check judged r²SCAN+rVV10's mean errors by pass marks that we fixed beforehand. Its measurements are mostly of small molecules, and its desorptions mostly of weakly bound ones, near 200 K. The 55 free-energy barriers to desorption from metals were 22% off, mostly too high, which passes, but is no better than guessing one value for all (rev-vdW-DF2 was 30% off, mostly too low, and misses). Without Au and Ag r²SCAN+rVV10's error is 32%, which would miss. The 31 on bare oxides and graphite were 18% off, which passes (rev-vdW-DF2 was 29% off, and misses). The 20 prefactors of desorption were 1.5 decades off, mostly too high, which only just passes, but is no better than guessing one value for all. The 16 free-energy barriers to a first reaction on metals were 26% off, mostly too low, which misses (rev-vdW-DF2 was 26% off, mostly too low, and misses). The 14 free-energy barriers to a layer's decomposition on metals were 51% off, mostly too high, which misses, and is no better than guessing one value for all (rev-vdW-DF2 was 50% off, and misses). The worst was four times too high, in a perfect layer that left its fragments no free site, and 3 more layers gave no value. The 10 chances that a precursor reacts at a collision were 4.2 decades off, too high in 8, which misses, and is no better than guessing one value for all (rev-vdW-DF2 was 4.0 decades off, too high in 8, and misses). About half of those references are our estimates from the dose that saturates a face, whereas the calculation is for its best site. The 12 chances that H₂ or CH₄ reacts at a collision with a metal were 1.6 decades off, too high in 12, which passes (rev-vdW-DF2 was 1.0 decades off, too high in 10, and passes). The 43 full layers' densities were 27% off, which misses. On metals the outcome was right for 42 of 43 molecules that react on heating, and 18 of 27 that leave whole, which misses. Another 5 of its slowest cases hadn't ended. No rate was checked for a precursor of Mo, Ru or Hf, on a native oxide, or for any precursor on a layer.", "In r²SCAN+rVV10, 39 bound states moved by 0.02 eV on average (1% of the binding), and by 0.2 eV at most. The tops of 34 fastest reactions moved by 0.11 eV (11% of the barrier): four were lower by 0.1 to 0.5 eV, and three were higher, the worst by 0.8 and 1.2 eV. Once a slower reaction's top fell by 0.5 eV, which made it the fastest. Both searches share their potentials and their rules for sites, so they can miss the same path.", "Outside the rates, energies are electronic ones, extrapolated to no smearing, with no zero-point, thermal or entropy terms and no spin–orbit coupling. They hold for this slab and coverage, and the slab's size wasn't varied for this case.", "The face is one ideal slab, without steps, defects or impurities other than any that its description names, and it carries one such molecule in each cell.", "These are calculated steps on ideal slabs, and no forecast of whether or where a film grows, even where the methods agree. A rule that we built on such steps called 22 of 50 published cases of selective deposition rightly (44%), where always saying “no selectivity” gets 25."], "doubts": ["This is one patch of 1.2 nm² of one glass, whose sites differ from each other and from other patches'."], "binding": {"value": {"quantity": "adsorption energy, which is negative where it binds. With its sign turned it's the barrier to desorption, if none lies in the way of adsorption", "eV": {"r²SCAN+rVV10": -1.4, "HSE06-D3(BJ)": -1.54, "optB88-vdW": -1.42, "rev-vdW-DF2": -1.18, "ωB97M-V": -1.5}, "agreement": "The slab's 5 methods with dispersion agree on the sign, and span 0.36 eV, or 26% of r²SCAN+rVV10's value."}, "relaxed_poses_above_the_lowest_in_r²SCAN+rVV10_eV": "0.00, 0.08, 0.14, 0.30, 0.36, 0.38. These are the relaxations' own energies, before any search for a lower magnetic state.", "held_by": "1 bond between its N and the face's Hf and 1 hydrogen bond between its H and the face's O", "shortest_distances_Å": {"its N to the face's Hf": 2.45, "its H to the face's O": 1.93}, "states": {"the surface alone": {"bonded_neighbours_Å": {"Hf71": "O100 2.00, O56 2.04, O80 2.06, O70 2.12, O67 2.20, O61 2.25", "O103": "H104 0.96, Hf55 2.03"}, "bader_charges_e": {"Hf71": 2.71, "O103": -1.26}, "gap_eV": {"r²SCAN+rVV10": 4.29, "HSE06-D3(BJ)": 5.31}, "band_edges_from_the_vacuum_eV": {"r²SCAN+rVV10": {"highest_filled": -5.69, "lowest_empty": -1.4}, "HSE06-D3(BJ)": {"highest_filled": -6.39, "lowest_empty": -1.07}}, "dipole_e_Å": 0.45}, "the free molecule": {"bonded_neighbours_Å": {"N106": "H113 1.01, H114 1.01, C107 1.39", "H114": "N106 1.01"}, "bader_charges_e": {"N106": -1.15, "H114": 0.39}, "homo_lumo_gap_eV": {"r²SCAN+rVV10": 4.29, "HSE06-D3(BJ)": 5.05}}, "the bound molecule": {"bonded_neighbours_Å": {"Hf71": "O100 2.06, O56 2.07, O80 2.08, O70 2.13, O67 2.22, O61 2.29, N106 2.45", "O103": "H104 0.96, Hf55 2.05", "N106": "H113 1.01, H114 1.03, C107 1.42, Hf71 2.45", "H114": "N106 1.03"}, "bader_charges_e": {"Hf71": 2.72, "O103": -1.26, "N106": -1.18, "H114": 0.46, "sum over the atoms from the gas": 0.05}, "gap_eV": {"r²SCAN+rVV10": 4.21, "HSE06-D3(BJ)": 5.1}, "dipole_e_Å": 0.66}}, "vibrations": {"method": "r²SCAN+rVV10, harmonic, with imaginary wavenumbers written as negative", "moving_atoms": "C6H8NO", "zero_point_energy_less_the_reactants_eV": 0.08, "wavenumbers_per_cm": [3878, 3516, 3210, 3184, 3172, 3157, 3141, 3137, 1659, 1638, 1627, 1525, 1499, 1383, 1366, 1272, 1203, 1194, 1178, 1101, 1074, 1052, 1017, 995, 979, 915, 844, 824, 771, 714, 659, 634, 590, 553, 531, 496, 436, 421, 374, 326, 234, 188, 163, 143, 97, 85, 69, 40]}, "positions_Å": "Hf55 4.17 4.62 16.78; O56 6.77 6.86 13.48; O61 8.26 4.71 14.79; O67 7.98 8.78 14.84; O70 5.81 5.35 15.81; Hf71 7.40 6.73 15.44; O80 9.46 6.87 15.61; O100 6.22 7.95 16.61; O103 5.04 5.21 18.55; H104 4.87 6.03 19.02; N106 7.79 5.90 17.72; C107 8.75 4.91 18.04; C108 8.56 3.59 17.61; C109 9.50 2.62 17.92; C110 10.63 2.94 18.67; C111 10.82 4.25 19.09; C112 9.90 5.23 18.77; H113 7.98 6.76 18.23; H114 6.84 5.60 17.99; H115 7.68 3.35 17.02; H116 9.35 1.60 17.59; H117 11.36 2.17 18.90; H118 11.70 4.51 19.68; H119 10.05 6.26 19.09"}, "reactions": [{"sort": "condensation of its N–H with the face's O–H group", "equation": "OH* + aniline → NHPh* + H₂O", "reacting_bonds": {"where_the_path's_search_began": "in place of an OH bonded to one Hf, with the molecule's hydrogen going straight to the OH", "bonds_to_form": ["H113–O100", "Hf71–N106"], "bonds_to_break": ["N106–H113"], "bonds_free_to_break_or_stay": ["Hf71–O100"]}, "outcome": "One saddle was found on the path.", "values": [{"quantity": "barrier, from the bound molecule to the highest saddle", "eV": {"r²SCAN+rVV10": 1.07, "HSE06-D3(BJ)": 1.08, "optB88-vdW": 1.08, "rev-vdW-DF2": 1.0, "ωB97M-V": 1.2}, "agreement": "The slab's 5 methods with dispersion span 0.20 eV, or 19% of r²SCAN+rVV10's value."}, {"quantity": "energy of the highest saddle, from the reactants apart", "eV": {"r²SCAN+rVV10": -0.33, "HSE06-D3(BJ)": -0.45, "optB88-vdW": -0.34, "rev-vdW-DF2": -0.18, "ωB97M-V": -0.29}, "agreement": "The slab's 5 methods with dispersion agree on the sign, and span 0.27 eV, or 82% of r²SCAN+rVV10's value."}, {"quantity": "reaction energy with all the products on the surface, from the reactants apart", "eV": {"r²SCAN+rVV10": -0.35, "HSE06-D3(BJ)": -0.48, "optB88-vdW": -0.36, "rev-vdW-DF2": -0.19, "ωB97M-V": -0.35}, "agreement": "The slab's 5 methods with dispersion agree on the sign, and span 0.29 eV, or 83% of r²SCAN+rVV10's value."}, {"quantity": "reaction energy with the by-product in the gas, from the reactants apart", "eV": {"r²SCAN+rVV10": 0.28, "HSE06-D3(BJ)": 0.1, "optB88-vdW": 0.29, "rev-vdW-DF2": 0.39, "ωB97M-V": 0.25}, "agreement": "The slab's 5 methods with dispersion agree on the sign, and span 0.29 eV, or 104% of r²SCAN+rVV10's value."}, {"quantity": "desorption energy of the by-product, which includes the surface's relaxation afterwards, with no barrier searched for", "eV": {"r²SCAN+rVV10": 0.63, "HSE06-D3(BJ)": 0.58, "optB88-vdW": 0.65, "rev-vdW-DF2": 0.58, "ωB97M-V": 0.6}, "agreement": "The slab's 5 methods with dispersion agree on the sign, and span 0.07 eV, or 11% of r²SCAN+rVV10's value."}], "states": [{"state": "the path's start", "is": "a minimum", "energy_eV": -1.4, "lengths_Å": {"H113–O100": 2.66, "Hf71–N106": 2.45, "N106–H113": 1.01, "Hf71–O100": 2.06}, "bonded_neighbours_Å": {"Hf71": "O100 2.06, O56 2.07, O80 2.08, O70 2.13, O67 2.22, O61 2.29, N106 2.45", "O100": "H101 0.96, Hf71 2.06", "N106": "H113 1.01, H114 1.03, C107 1.42, Hf71 2.45", "H113": "N106 1.01"}, "bader_charges_e": {"Hf71": 2.72, "O100": -1.26, "N106": -1.18, "H113": 0.38, "sum over the atoms from the gas": 0.05}, "gap_eV": {"r²SCAN+rVV10": 4.21, "HSE06-D3(BJ)": 5.1}, "dipole_e_Å": 0.66}, {"state": "the saddle", "is": "a saddle", "energy_eV": -0.33, "lengths_Å": {"H113–O100": 1.11, "Hf71–N106": 2.28, "N106–H113": 1.44, "Hf71–O100": 2.4}, "angles_deg": {"N106–H113–O100": 149, "Hf71–O100–H113": 73, "H113–N106–Hf71": 74, "O100–Hf71–N106": 64}, "imaginary_wavenumber_per_cm": 339, "bonded_neighbours_Å": {"Hf71": "O80 2.04, O56 2.08, O70 2.13, O61 2.19, O67 2.19, O100 2.40, N106 2.28, H113 2.33", "O100": "H101 0.97, H113 1.11, Hf71 2.40", "N106": "H114 1.02, C107 1.39, Hf71 2.28", "H113": "O100 1.11, Hf71 2.33"}, "bader_charges_e": {"Hf71": 2.72, "O100": -1.26, "N106": -1.33, "H113": 0.59}, "gap_eV": {"r²SCAN+rVV10": 3.5, "HSE06-D3(BJ)": 4.28}, "dipole_e_Å": 0.28}, {"state": "the path's end", "is": "a minimum", "energy_eV": -0.35, "lengths_Å": {"H113–O100": 1.02, "Hf71–N106": 2.22, "N106–H113": 1.69, "Hf71–O100": 2.5}, "bonded_neighbours_Å": {"Hf71": "O80 2.04, O56 2.10, O70 2.13, O61 2.17, O67 2.20, O100 2.50, N106 2.22", "O100": "H101 0.97, H113 1.02, Hf71 2.50", "N106": "H114 1.02, C107 1.39, Hf71 2.22", "H113": "O100 1.02"}, "bader_charges_e": {"Hf71": 2.72, "O100": -1.26, "N106": -1.34, "H113": 0.61}, "gap_eV": {"r²SCAN+rVV10": 3.36, "HSE06-D3(BJ)": 4.11}, "dipole_e_Å": 0.28}, {"state": "the surface after the step", "is": "a minimum", "lengths_Å": {"Hf71–N106": 2.12}, "bonded_neighbours_Å": {"Hf71": "O80 2.04, O56 2.07, O70 2.12, O61 2.18, O67 2.18, N106 2.12", "N106": "H114 1.02, C107 1.37, Hf71 2.12"}, "bader_charges_e": {"Hf71": 2.69, "N106": -1.35}, "gap_eV": {"HSE06-D3(BJ)": 4.11}, "band_edges_from_the_vacuum_eV": {"r²SCAN+rVV10": {"highest_filled": -4.82, "lowest_empty": -1.42}, "HSE06-D3(BJ)": {"highest_filled": -5.22, "lowest_empty": -1.11}}, "dipole_e_Å": 0.44}, {"state": "the leaving gas", "is": "a molecule of H₂O", "lengths_Å": {"H113–O100": 0.96}, "bonded_neighbours_Å": {"O100": "H113 0.96, H101 0.96", "H113": "O100 0.96"}, "bader_charges_e": {"O100": -1.14, "H113": 0.57}, "homo_lumo_gap_eV": {"r²SCAN+rVV10": 7.22, "HSE06-D3(BJ)": 7.97}}], "vibrations_at_its_top": {"method": "r²SCAN+rVV10, harmonic, with imaginary wavenumbers written as negative", "moving_atoms": "C6H9NO", "zero_point_energy_less_the_reactants_eV": -0.07, "wavenumbers_per_cm": [3701, 3464, 3236, 3171, 3157, 3143, 3132, 3121, 1750, 1631, 1605, 1555, 1513, 1490, 1380, 1361, 1299, 1237, 1191, 1167, 1092, 1044, 1021, 1011, 983, 969, 906, 889, 844, 826, 783, 772, 748, 718, 716, 648, 627, 579, 539, 474, 422, 338, 280, 207, 203, 108, 84, 74, 44, 13, -334]}, "positions_Å": {"the saddle": "Hf71 7.45 6.66 15.41; O100 5.94 8.01 16.69; H101 5.04 7.66 16.73; N106 7.63 6.51 17.68; C107 8.84 6.70 18.33; C108 9.51 5.65 18.97; C109 10.76 5.83 19.54; C110 11.39 7.08 19.49; C111 10.73 8.14 18.87; C112 9.48 7.96 18.31; H113 6.58 7.47 17.42; H114 7.17 5.67 18.00; H115 9.04 4.67 19.00; H116 11.25 5.00 20.04; H117 12.35 7.23 19.97; H118 11.20 9.11 18.82; H119 8.97 8.79 17.84", "the surface after the step": "O56 6.75 6.87 13.47; O61 8.29 4.70 14.82; O67 7.91 8.72 14.90; O70 5.83 5.40 15.84; Hf71 7.49 6.64 15.39; O80 9.51 6.82 15.59; N106 7.02 7.25 17.36; C107 7.37 8.31 18.16; C108 6.46 8.86 19.09; C109 6.80 9.96 19.87; C110 8.04 10.57 19.73; C111 8.96 10.03 18.83; C112 8.63 8.92 18.07; H114 6.20 6.77 17.73; H115 5.48 8.41 19.19; H116 6.08 10.35 20.58; H117 8.30 11.44 20.32; H118 9.94 10.47 18.72; H119 9.39 8.46 17.44"}}, {"sort": "scission of its N–H bond", "equation": "aniline → aniline*, which only swaps a proton with the face", "reacting_bonds": {"where_the_path's_search_began": "with the molecule's H brought to an OH bonded to one Hf, and its N to a Hf atom bonded to six O", "bonds_to_form": ["H114–O103", "N106–Hf71"], "bonds_to_break": ["N106–H114"]}, "outcome": "One saddle was found on the path.", "doubts": ["Some of these results are doubtful; see the notes after them."], "values": [{"quantity": "barrier, from the bound molecule to the highest saddle", "eV": {"r²SCAN+rVV10": 1.13, "HSE06-D3(BJ)": 1.15, "optB88-vdW": 1.17, "rev-vdW-DF2": 1.14, "ωB97M-V": 1.21}, "agreement": "The slab's 5 methods with dispersion span 0.08 eV, or 7% of r²SCAN+rVV10's value."}, {"quantity": "energy of the highest saddle, from the reactants apart", "eV": {"r²SCAN+rVV10": -0.26, "HSE06-D3(BJ)": -0.38, "optB88-vdW": -0.25, "rev-vdW-DF2": -0.05, "ωB97M-V": -0.29}, "agreement": "The slab's 5 methods with dispersion agree on the sign, and span 0.33 eV, or 127% of r²SCAN+rVV10's value."}, {"quantity": "reaction energy with all the products on the surface, from the reactants apart", "eV": {"r²SCAN+rVV10": -1.37, "HSE06-D3(BJ)": -1.51, "optB88-vdW": -1.39, "rev-vdW-DF2": -1.15, "ωB97M-V": -1.47}, "agreement": "The slab's 5 methods with dispersion agree on the sign, and span 0.36 eV, or 26% of r²SCAN+rVV10's value."}], "states": [{"state": "the saddle", "is": "a saddle", "energy_eV": -0.26, "lengths_Å": {"H114–O103": 0.97, "N106–Hf71": 2.24, "N106–H114": 2.53}, "angles_deg": {"N106–H114–O103": 96, "H114–N106–Hf71": 113}, "imaginary_wavenumber_per_cm": 397, "bonded_neighbours_Å": {"Hf71": "O80 2.10, O100 2.10, O70 2.13, O56 2.15, O67 2.23, O61 2.31, N106 2.24", "O103": "H114 0.97, H104 0.99, Hf55 2.28", "N106": "H113 1.02, C107 1.37, Hf71 2.24", "H114": "O103 0.97"}, "bader_charges_e": {"Hf71": 2.74, "O103": -1.23, "N106": -1.28, "H114": 0.61, "sum over the atoms from the gas": -0.11}, "gap_eV": {"r²SCAN+rVV10": 3.19, "HSE06-D3(BJ)": 3.89}, "dipole_e_Å": 0.46}, {"state": "the path's end", "is": "a minimum", "energy_eV": -1.37, "lengths_Å": {"H114–O103": 0.96, "N106–Hf71": 2.46, "N106–H114": 3.34}, "bonded_neighbours_Å": {"Hf71": "O100 2.05, O80 2.07, O56 2.07, O70 2.13, O67 2.21, O61 2.29, N106 2.46", "O103": "H114 0.96, Hf55 2.07", "N106": "H113 1.01, H104 1.03, C107 1.42, Hf71 2.46", "H114": "O103 0.96"}, "bader_charges_e": {"Hf71": 2.72, "O103": -1.28, "N106": -1.19, "H114": 0.56, "sum over the atoms from the gas": 0.13}, "gap_eV": {"r²SCAN+rVV10": 4.13, "HSE06-D3(BJ)": 5.1}, "dipole_e_Å": 0.74, "other_bonds_since_the_reactants": "H104–N106 formed, and O103–H104 parted"}], "notes_on_the_results": {"doubts": ["Its product is the whole molecule again, so its energy is no scission's, and its rate is only that of the swap.", "By the path's end, H104–N106 formed, and O103–H104 parted too. The energies include that.", "At the saddle none of the step's own bonds is clearly forming or breaking: each is either well beyond a bond's length or little changed by the unstable mode, in which H104 moves most. So it's either a very loose saddle or that of another motion on the way, such as a group's turning. Values that rest on it are this path's, and a better path may lie lower."]}}], "rates": {"about": "Rates are by transition-state theory, from each named method's energies on r²SCAN+rVV10's structures, with a value for each temperature. The spread is the range of the methods' logarithms. rev-vdW-DF2 and optB88-vdW are close kin, so their agreement shows little. Gases are ideal, with their translation, rigid rotation, symmetry number and spin. Calculated vibrations are r²SCAN+rVV10's harmonic ones, of the whole molecule and of the surface's light atoms that it engages. A small imaginary one counts as real, and any under 50 cm⁻¹ is raised to that. Estimated vibrations come from a rule of ours, which turns a gas's rigid motions into soft vibrations and is fitted to calculated ones, so their prefactors are only typical ones. On 919 calculated states, most of them outside that fit, it misses the free energy's thermal part by 12% on average (about 13-fold in a rate at 280 °C), and by far more with bulky ligands, so it's shifted to match a like calculated state where there is one. Every site is taken to cover 0.2 nm², to match the calculated one, to ignore its neighbours and to trap each molecule that strikes it while it's empty. Desorption follows from that by detailed balance. “At once” marks a constant over kT/h, about 10¹³ s⁻¹, where this theory fails and no spread is given. A reaction's rate is how fast an unreacted site is converted for good, if that were its only reaction. A product can fall back until its by-product leaves, or until a further step uses it up, which is assumed to take a second. Only the time that a site spends unreacted is counted, so a rate can exceed that step's. The rate includes the wait for a molecule, so it can't exceed the collisions, and methods that all reach that limit may still differ on the barrier. Tunnelling, other conformers and a weakly bound molecule's free gliding are left out, so the spread isn't the whole error. These are single steps on an ideal face, and not rates of growth.", "celsius": [150, 250, 350, 450], "gas_pressure_Pa": 10, "log10_collisions_with_a_site_per_second": [4.4, 4.4, 4.3, 4.3], "the_whole_molecule": {"vibrations": "calculated", "entropy_of_adsorption_J_per_mol_K_at_250_C_and_1_bar": -194, "desorption": {"log10_prefactor_per_second_at_250_C": 18.3, "arrhenius_activation_energy_eV_at_250_C": {"r²SCAN+rVV10": 1.28, "rev-vdW-DF2": 1.06, "optB88-vdW": 1.3, "HSE06-D3(BJ)": 1.41, "ωB97M-V": 1.37}, "log10_rate_constant_per_second": {"r²SCAN+rVV10": [3.1, 6.0, 8.0, 9.4], "rev-vdW-DF2": [5.7, 8.1, 9.7, 10.9], "optB88-vdW": [2.8, 5.8, 7.8, 9.2], "HSE06-D3(BJ)": [1.4, 4.7, 6.9, 8.4], "ωB97M-V": [1.9, 5.1, 7.2, 8.7], "spread": [4.3, 3.4, 2.8, 2.5]}}, "log10_share_of_sites_taken_if_it_did_not_react": {"r²SCAN+rVV10": [0.0, -1.6, -3.6, -5.1], "rev-vdW-DF2": [-1.3, -3.7, -5.4, -6.6], "optB88-vdW": [0.0, -1.4, -3.5, -4.9], "HSE06-D3(BJ)": [0.0, -0.5, -2.5, -4.1], "ωB97M-V": [0.0, -0.8, -2.8, -4.4], "spread": [1.3, 3.2, 2.9, 2.5]}}, "reactions": [{"equation": "OH* + aniline → NHPh* + H₂O", "vibrations": "calculated", "over_its_transition_state_from_the_bound_molecule": {"log10_prefactor_per_second_at_250_C": 13.2, "arrhenius_activation_energy_eV_at_250_C": {"r²SCAN+rVV10": 0.95, "rev-vdW-DF2": 0.88, "optB88-vdW": 0.96, "HSE06-D3(BJ)": 0.96, "ωB97M-V": 1.08}, "log10_rate_constant_per_second": {"r²SCAN+rVV10": [1.9, 4.1, 5.6, 6.6], "rev-vdW-DF2": [2.7, 4.7, 6.1, 7.1], "optB88-vdW": [1.8, 5.5, 6.5], "HSE06-D3(BJ)": [1.8, 5.5, 6.5], "ωB97M-V": [0.3, 2.8, 4.5, 5.7]}}, "log10_reverse_rate_constant_per_second": {"r²SCAN+rVV10": ["at once", 13.0, 12.9, 12.9], "rev-vdW-DF2": ["at once", "at once", 13.0, 12.9], "optB88-vdW": ["at once", 12.9, 12.9, 12.8], "HSE06-D3(BJ)": [12.9, 12.9, 12.8, 12.8], "ωB97M-V": [12.5, 12.5, 12.5, 12.5], "spread": [null, null, 0.5]}, "desorption_of_its_by_product": {"log10_prefactor_per_second_at_250_C": 16.3, "arrhenius_activation_energy_eV_at_250_C": {"r²SCAN+rVV10": 0.56, "rev-vdW-DF2": 0.51, "optB88-vdW": 0.58, "HSE06-D3(BJ)": 0.51, "ωB97M-V": 0.53}, "log10_rate_constant_per_second": {"r²SCAN+rVV10": [9.6, 10.9, 11.7, 12.3], "rev-vdW-DF2": [10.2, 11.4, 12.2, 12.7], "optB88-vdW": [9.3, 10.7, 11.6, 12.2], "HSE06-D3(BJ)": [10.2, 11.4, 12.2, 12.7], "ωB97M-V": [9.9, 11.2, 12.0, 12.5], "spread": [0.6, 0.5]}}, "log10_chance_that_a_colliding_molecule_reacts_before_it_leaves": {"rev-vdW-DF2": [-5.9, -5.0, -4.5, -4.2], "optB88-vdW": [-4.7, -4.1, -3.7], "HSE06-D3(BJ)": [-2.4, -2.2, -2.1, -2.2], "ωB97M-V": [-4.2, -3.7, -3.3]}, "log10_rate_per_site_per_second_if_it_were_the_only_reaction": {"rev-vdW-DF2": [-1.5, -0.2, 0.1], "optB88-vdW": [-1.9, 0.3], "HSE06-D3(BJ)": [2.0, 2.2, 2.1], "ωB97M-V": [-2.3, 0.6, 1.0, 1.0]}}, {"equation": "aniline → aniline*, which only swaps a proton with the face", "note": "By r²SCAN+rVV10 at 250 °C its product mostly falls back, so its rate rests on the assumed further step, and would be higher if that is quicker.", "vibrations": "calculated and estimated", "over_its_transition_state_from_the_bound_molecule": {"log10_prefactor_per_second_at_250_C": 13.1, "log10_rate_constant_per_second": {"r²SCAN+rVV10": [0.0, 2.5, 4.2, 5.5], "rev-vdW-DF2": [0.0, 2.5, 4.2, 5.4], "optB88-vdW": [-0.3, 2.2, 5.2], "HSE06-D3(BJ)": [-0.2, 2.3, 4.1, 5.3], "ωB97M-V": [1.8, 4.9]}}, "log10_rate_per_site_per_second_if_it_were_the_only_reaction": {"r²SCAN+rVV10": [-0.1, -1.1, -3.2, -4.7], "rev-vdW-DF2": [-1.3, -3.2, -4.9, -6.2], "optB88-vdW": [-1.0, -3.1], "HSE06-D3(BJ)": [-0.2, 0.1, -2.0, -3.7], "ωB97M-V": [-0.2, -2.4]}}]}, "run_times": ["placing of the adsorbate's starts, by geometry alone: 3 s on 4 vCPUs (AMD EPYC).", "relaxations with a learned potential, and not DFT, 2 runs (119 atoms): 1 to 43 s each on one shared H100.", "anneals by molecular dynamics, and relaxations with a learned potential, and not DFT, 3 runs (116 to 119 atoms): 39 to 72 s each on one shared H100.", "search for poses with the learned potential PET-MAD-S 1.6.0 and D3 (119 atoms): 1,385 s on 16 vCPUs (AMD EPYC).", "r²SCAN+rVV10 relaxation, with the learned potential PET-MAD choosing the steps, 12 runs (105 to 119 atoms): 46 to 366 s each on 16 vCPUs (AMD EPYC, Intel Xeon).", "r²SCAN+rVV10 single point, with a search for lower electronic states, 13 runs (105 to 119 atoms): 84 to 268 s each on 16 vCPUs (AMD EPYC, Intel Xeon).", "r²SCAN+rVV10 relaxation of a molecule in the DFT code, with the learned potential PET-MAD choosing the steps, 2 runs (3 to 14 atoms): 18 to 25 s each on 8 vCPUs (AMD EPYC).", "r²SCAN+rVV10 single point of a molecule in the DFT code, with a search for lower electronic states, 2 runs (3 to 14 atoms): 18 to 39 s each on 8 vCPUs (AMD EPYC).", "search for the step's paths with the learned potential PET-MAD and D3(BJ), 2 runs (119 atoms): 4,325 to 6,920 s each on 16 vCPUs (AMD EPYC).", "first guesses at the step's saddles with the learned potential PET-MAD and D3(BJ), 2 runs (119 atoms): 418 to 423 s each on 16 vCPUs (AMD EPYC).", "searches for saddles and their ends with a learned potential, and not DFT, 6 runs (119 atoms): 24 to 356 s each on one shared H100.", "turning groups about their bonds, with no energies, 2 runs: 2 s each on 4 vCPUs (Intel Xeon).", "checks of the proposed structures with the learned potential PET-MAD and D3(BJ), 2 runs (119 atoms): 271 to 353 s each on 8 vCPUs (AMD EPYC, Intel Xeon).", "r²SCAN+rVV10 search for saddles and their ends in the DFT code, with the learned potential PET-MAD choosing the steps, 2 runs (119 atoms): 949 to 1,368 s each on 16 vCPUs (AMD EPYC).", "rev-vdW-DF2 single point of a molecule in the DFT code, with a search for lower electronic states, 2 runs (3 to 14 atoms): 11 to 20 s each on 8 vCPUs (AMD EPYC).", "optB88-vdW single point of a molecule in the DFT code, with a search for lower electronic states, 2 runs (3 to 14 atoms): 13 to 19 s each on 8 vCPUs (AMD EPYC).", "HSE06-D3(BJ) single point of a molecule in the DFT code, with a search for lower electronic states, 2 runs (3 to 14 atoms): 19 to 25 s each on 8 vCPUs (AMD EPYC, Intel Xeon).", "ωB97M-V single point of a molecule in the DFT code, with a search for lower electronic states, 2 runs (3 to 14 atoms): 53 to 59 s each on 8 vCPUs (AMD EPYC, Intel Xeon).", "rev-vdW-DF2 single point, with a search for lower electronic states, 2 runs (105 to 119 atoms): 45 to 100 s each on 16 vCPUs (AMD EPYC, Intel Xeon).", "optB88-vdW single point, with a search for lower electronic states, 2 runs (105 to 119 atoms): 53 to 61 s each on 16 vCPUs (AMD EPYC).", "HSE06-D3(BJ) single point, with a search for lower electronic states, 2 runs (105 to 119 atoms): 20 to 22 s each on one H200.", "ωB97M-V single point, with a search for lower electronic states, 2 runs (105 to 119 atoms): 40 to 43 s each on one H200.", "rev-vdW-DF2 single points on 3 structures in the DFT code, with a search for lower electronic states (119 atoms): 280 s on 16 vCPUs (Intel Xeon).", "optB88-vdW single points on 3 structures in the DFT code, with a search for lower electronic states (119 atoms): 174 s on 16 vCPUs (AMD EPYC).", "HSE06-D3(BJ) single points on 3 structures in the DFT code, with a search for lower electronic states (119 atoms): 77 s on one H200.", "ωB97M-V single points on 3 structures in the DFT code, with a search for lower electronic states (119 atoms): 143 s on one H200.", "rev-vdW-DF2 single points on 4 structures in the DFT code, with a search for lower electronic states (119 atoms): 232 s on 16 vCPUs (AMD EPYC).", "optB88-vdW single points on 4 structures in the DFT code, with a search for lower electronic states (119 atoms): 283 s on 16 vCPUs (AMD EPYC).", "HSE06-D3(BJ) single points on 4 structures in the DFT code, with a search for lower electronic states (119 atoms): 89 s on one H200.", "ωB97M-V single points on 4 structures in the DFT code, with a search for lower electronic states (119 atoms): 184 s on one H200.", "r²SCAN+rVV10 force constants by finite differences in the DFT code, 14 runs (105 to 119 atoms): 132 to 1,255 s each on 16 vCPUs (AMD EPYC).", "r²SCAN+rVV10 force constants by finite differences in the DFT code, 2 runs (3 to 14 atoms): 39 to 373 s each on 8 vCPUs (AMD EPYC)."]}